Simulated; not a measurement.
{"formula": "Na2S", "space_group": "Pnma", "property": "infrared spectrum", "method": {"name": "r²SCAN, from the harmonic vibrations at Γ and the Born charges", "program": "dft", "known_error": "In our tests of r²SCAN on 200 measured infrared and Raman lines of 41 crystals, half of the frequencies were within 1.6% and nine in ten within 7%, soft ones worst, but no intensity was compared with a measurement."}, "notes": ["By symmetry, the optical modes are 6Ag + 3B1g + 6B2g + 3B3g, seen in Raman spectra alone; 5B1u + 2B2u + 5B3u, seen in infrared spectra alone; and 3Au, seen in neither.", "Only a few kinds of bond are examined in naming a mode's motion, so it may also stretch others.", "The lines are at their harmonic, transverse frequencies. Stability away from Γ wasn't calculated. Intensities are areas, averaged over directions and for a mole of the formula as it's written. A relative one has the largest as 100, and is null where symmetry forbids the line. Brackets give the direction of the field that is absorbed. Only the main shares of the kinetic energy are given.", "The remaining notes are on the crystal's structure and ground state.", "A real form can lie above another if it is made at high pressure or temperature. DFT can also misrank two forms, as r²SCAN puts rutile above anatase, and hcp Co above bcc.", "The gap in r²SCAN is typically 20 to 30% too narrow, by our tests."], "caution": "Some of these results are doubtful; see the notes after them.", "values": {"infrared_active_lines": 12, "strongest_line_cm-1": 184, "its_intensity_km_per_mol": 124, "total_intensity_km_per_mol": 635, "highest_polar_longitudinal_frequency_cm-1": 316, "lines": [{"frequency_cm-1": 61, "symmetry": "Au", "relative_intensity": null, "raman_active": false, "kinetic_energy": "Na 52%, S 48%"}, {"frequency_cm-1": 90, "symmetry": "B3u (∥ a)", "relative_intensity": 23, "raman_active": false, "kinetic_energy": "Na 86%"}, {"frequency_cm-1": 93, "symmetry": "B1u (∥ c)", "relative_intensity": 16, "raman_active": false, "kinetic_energy": "Na 77%, S 23%"}, {"frequency_cm-1": 97, "symmetry": "Ag", "relative_intensity": null, "raman_active": true, "kinetic_energy": "Na 69%, S 31%"}, {"frequency_cm-1": 103, "symmetry": "B3g", "relative_intensity": null, "raman_active": true, "kinetic_energy": "S 55%, Na 45%"}, {"frequency_cm-1": 112, "symmetry": "B1g", "relative_intensity": null, "raman_active": true, "kinetic_energy": "Na 87%", "motion": "stretches Na–S"}, {"frequency_cm-1": 124, "symmetry": "Au", "relative_intensity": null, "raman_active": false, "kinetic_energy": "Na 85%"}, {"frequency_cm-1": 129, "symmetry": "Ag", "relative_intensity": null, "raman_active": true, "kinetic_energy": "Na 84%, S 16%"}, {"frequency_cm-1": 136, "symmetry": "B2u (∥ b)", "relative_intensity": 80, "raman_active": false, "kinetic_energy": "Na 77%, S 23%", "motion": "stretches Na–S"}, {"frequency_cm-1": 136, "symmetry": "B2g", "relative_intensity": null, "raman_active": true, "kinetic_energy": "Na 99%"}, {"frequency_cm-1": 138, "symmetry": "B3g", "relative_intensity": null, "raman_active": true, "kinetic_energy": "Na 82%, S 18%"}, {"frequency_cm-1": 140, "symmetry": "Ag", "relative_intensity": null, "raman_active": true, "kinetic_energy": "Na 77%, S 23%"}, {"frequency_cm-1": 144, "symmetry": "B1g", "relative_intensity": null, "raman_active": true, "kinetic_energy": "S 61%, Na 39%"}, {"frequency_cm-1": 158, "symmetry": "B1u (∥ c)", "relative_intensity": 47, "raman_active": false, "kinetic_energy": "Na 70%, S 30%"}, {"frequency_cm-1": 162, "symmetry": "B3u (∥ a)", "relative_intensity": 31, "raman_active": false, "kinetic_energy": "Na 89%"}, {"frequency_cm-1": 170, "symmetry": "B2g", "relative_intensity": null, "raman_active": true, "kinetic_energy": "Na 87%"}, {"frequency_cm-1": 176, "symmetry": "Ag", "relative_intensity": null, "raman_active": true, "kinetic_energy": "S 79%, Na 21%"}, {"frequency_cm-1": 183, "symmetry": "B2g", "relative_intensity": null, "raman_active": true, "kinetic_energy": "Na 84%, S 16%"}, {"frequency_cm-1": 184, "symmetry": "B3u (∥ a)", "relative_intensity": 100, "raman_active": false, "kinetic_energy": "Na 53%, S 47%", "motion": "stretches Na–S"}, {"frequency_cm-1": 190, "symmetry": "B1u (∥ c)", "relative_intensity": 25, "raman_active": false, "kinetic_energy": "S 66%, Na 34%", "motion": "stretches Na–S"}, {"frequency_cm-1": 204, "symmetry": "B2g", "relative_intensity": null, "raman_active": true, "kinetic_energy": "S 62%, Na 38%"}, {"frequency_cm-1": 208, "symmetry": "Ag", "relative_intensity": null, "raman_active": true, "kinetic_energy": "Na 98%"}, {"frequency_cm-1": 215, "symmetry": "B3u (∥ a)", "relative_intensity": 10, "raman_active": false, "kinetic_energy": "Na 67%, S 33%"}, {"frequency_cm-1": 218, "symmetry": "Au", "relative_intensity": null, "raman_active": false, "kinetic_energy": "Na 62%, S 38%", "motion": "stretches Na–S"}, {"frequency_cm-1": 222, "symmetry": "B2u (∥ b)", "relative_intensity": 91, "raman_active": false, "kinetic_energy": "Na 64%, S 36%", "motion": "stretches Na–S"}, {"frequency_cm-1": 222, "symmetry": "B2g", "relative_intensity": null, "raman_active": true, "kinetic_energy": "S 57%, Na 43%"}, {"frequency_cm-1": 224, "symmetry": "B1u (∥ c)", "relative_intensity": 0, "raman_active": false, "kinetic_energy": "Na 100%"}, {"frequency_cm-1": 230, "symmetry": "B3g", "relative_intensity": null, "raman_active": true, "kinetic_energy": "Na 73%, S 27%", "motion": "stretches Na–S"}, {"frequency_cm-1": 233, "symmetry": "B1g", "relative_intensity": null, "raman_active": true, "kinetic_energy": "Na 74%, S 26%", "motion": "stretches Na–S"}, {"frequency_cm-1": 254, "symmetry": "Ag", "relative_intensity": null, "raman_active": true, "kinetic_energy": "Na 52%, S 48%", "motion": "stretches Na–S"}, {"frequency_cm-1": 257, "symmetry": "B1u (∥ c)", "relative_intensity": 81, "raman_active": false, "kinetic_energy": "Na 60%, S 40%", "motion": "stretches Na–S"}, {"frequency_cm-1": 259, "symmetry": "B2g", "relative_intensity": null, "raman_active": true, "kinetic_energy": "S 51%, Na 49%"}, {"frequency_cm-1": 261, "symmetry": "B3u (∥ a)", "relative_intensity": 8, "raman_active": false, "kinetic_energy": "S 54%, Na 46%"}]}, "structure": {"cell": {"a": 7.097, "b": 4.29, "c": 8.327}, "sites": [["Na", "4c", 0.0233, 0.25, 0.1688], ["Na", "4c", 0.1454, 0.25, 0.5723], ["S", "4c", 0.2536, 0.25, 0.8868]], "relaxed_in": "r²SCAN", "starting_structure": "a calculated one from the Materials Project"}, "ground_state": {"method": "r²SCAN", "program": "dft", "energy_above_hull_meV_per_atom": 35, "magnetic_order": "none"}, "notes_on_the_results": {"notes": ["The second strongest line, at 222 cm⁻¹, is 91% as strong as the strongest, so a small error could make them change places.", "The Born charges, as means over directions and each element's atoms, are 1.01 for Na and −2.02 for S.", "The remaining notes are on the crystal's structure and ground state.", "The crystal lies 35 meV per atom above another structure of this formula, a measured one (COD 4344366) in space group Fm-3m."]}, "run_times": {"this_property": ["r²SCAN DFPT Γ-point phonons, permittivity and Born charges with their ground state (12 atoms, 60 k-points, further k-points of its own for the field's response): 40 s on 16 vCPUs (Intel Xeon)."]}}